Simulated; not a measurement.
{"reaction": "ScCl2(NEt2) → ScCl2 + NEt2", "what": "Loss of NEt2 from dichloro(diethylamido)scandium as a radical, in the gas", "ligands": {"NEt2": "diethylamido"}, "about": "Each species is calculated as one uncharged molecule in vacuum, in its lowest form found, whatever its form in a real solid, liquid or vapour. Molecules are chosen to fill series, and some have never been made.", "series": ["Loss of NEt2 from MCl2(NEt2) as a radical, in the gas", "Loss of X from ScCl2X as a radical, in the gas", "Loss of NEt2 from Sc(NEt2)Z2 as a radical, in the gas"], "method": {"program": "The DFT code, in Gaussian basis sets, with all electrons and scalar relativity (X2C).", "structures": "Shapes, conformers and spins were searched with the learned potential OrbMol-v2. The lowest few of each spin were then relaxed in PBE0-D3(BJ), which also gave the harmonic vibrations. That used x2c-TZVPPall on C and H, and the energies' basis on other atoms.", "energies": "Single points on those structures, each with a search for lower electronic states, in x2c-TZVPPall (quadruple zeta from K on) with added diffuse functions, and with no counterpoise correction. Open shells are unrestricted, and so is a singlet where that lowers it. Each species has the spin that is lowest in ωB97M-V, which is the main method. ωB97M(2) is a double hybrid. Its second-order term can fail badly for a partly filled d shell, above all in the first row.", "CCSD(T)": "On restricted Hartree–Fock orbitals, in x2c-TZVPPall, plus MP2's change on going to x2c-QZVPPall with added diffuse functions. Hf to Hg instead have cc-pwCVTZ-PP and cc-pwCVQZ-PP, with core potentials. The valence is correlated, with any shells just under it, and the rest is frozen. It isn't extrapolated to a complete basis.", "thermal_terms": "An ideal gas at 1 bar, of rigid rotors with PBE0-D3(BJ)'s unscaled harmonic vibrations. The entropy of modes under about 100 cm⁻¹ is damped by Grimme's formula. Only one conformer counts, so entropies and free energies of floppy molecules are rough. All the methods share these terms, and the spin–orbit shift.", "charges_and_bond_orders": "Intrinsic charges and spin populations come from the DFT code's own form of intrinsic atomic orbitals, and bond orders are Wiberg–Mayer indices in similar orbitals.", "spin_orbit_coupling": "Only degenerate radicals' first-order lowering is counted, from their PBE0 orbitals, or for a free atom from the DFT code's built-in PBE atom."}, "check_against_measurements": "This reaction counts as unchecked, as the check had too few cases like it. On 30 measured transition metals' bond enthalpies (nearly all to F, Cl or methyl, and none of them to Zr or Hf), ωB97M-V is off by a mean of 18 kJ/mol (4.8%), and passes the marks that were set beforehand.", "check_of_the_search": "Of 139 random reactions that were searched again, with 2.5 times the effort and other random starts, 0 of 263 species and 2 of 32 saddles came out over 4 kJ/mol lower. The largest fall in a barrier was 41 kJ/mol (13%). The reaction enthalpies moved by a mean of 0.1 kJ/mol (0.04%). That leaves out 1 whose repeat hadn't ended.", "doubts": ["Some of these results are doubtful; see the notes after them."], "products_less_reactants": {"enthalpy_at_298_K_kJ_per_mol": {"ωB97M-V": 364.6, "PBE0-D3(BJ)": 362.8, "r²SCAN-D4": 357.7, "ωB97M(2)": 380.3, "CCSD(T)": 395.7}, "agreement": "The 5 values agree on its sign. They span 38 kJ/mol, or 10% of ωB97M-V's.", "its_parts_kJ_per_mol": {"ωB97M-V electronic energy": 374.0, "spin–orbit shift": 0.0, "PBE0-D3(BJ) zero-point energy": -10.2, "heating to 298 K": 0.8}, "PBE0-D3(BJ)_entropy_at_298_K_J_per_mol_K": 182, "ωB97M-V_Gibbs_energy_at_1_bar_kJ_per_mol": {"298 K": 310, "500 K": 272, "700 K": 233}, "D3(BJ)_dispersion's_part_of_PBE0's_value_kJ_per_mol": 19.3}, "the_broken_bond_in_PBE0-D3(BJ)": {"ligand": "NEt2", "distances_Å": {"Sc–N": 1.947}, "bond_order": 0.94, "relaxed_force_constant_N_per_m": 287, "ligand's_intrinsic_charge_e": -0.27, "ligand's_Bader_charge_e": -0.52, "electronic_energy_to_part_the_unrelaxed_fragments_kJ_per_mol": 382, "their_relaxation_afterwards_kJ_per_mol": {"the rest": -3, "the ligand": -7}}, "ceilings_on_the_rate": {"method": "A rough ceiling, as no path was searched: the equilibrium constant, times the rate at which the two products would rejoin if every collision of hard spheres 5 Å across did so, and at most kT/h. A barrier to rejoining, a change of spin or the need to line up makes the real rate lower, perhaps by powers of ten. It's the forward rate alone, in the high-pressure limit, so a small molecule at a reactor's pressure can be far slower, and a surface far faster. The rates aren't checked against measurements, and an error of 10 kJ/mol changes one 8-fold at 300 °C. The methods share their entropies, whose error can be tenfold too, and isn't in the spread.", "200 °C": {"log10_of_the_rate_per_s": {"ωB97M-V": -20.8, "PBE0-D3(BJ)": -20.6, "r²SCAN-D4": -20.0, "ωB97M(2)": -22.5, "CCSD(T)": -24.2}, "spread_across_methods_in_powers_of_ten": 4.2, "in_ωB97M-V": {"set_by": "the products' parting", "ΔH_kJ_per_mol": 363, "log10_of_the_prefactor_of_exp(−ΔH/RT)_per_s": 19.3}}, "300 °C": {"log10_of_the_rate_per_s": {"ωB97M-V": -13.8, "PBE0-D3(BJ)": -13.6, "r²SCAN-D4": -13.1, "ωB97M(2)": -15.2, "CCSD(T)": -16.6}, "spread_across_methods_in_powers_of_ten": 3.5, "in_ωB97M-V": {"set_by": "the products' parting", "ΔH_kJ_per_mol": 362, "log10_of_the_prefactor_of_exp(−ΔH/RT)_per_s": 19.2}}, "400 °C": {"log10_of_the_rate_per_s": {"ωB97M-V": -8.8, "PBE0-D3(BJ)": -8.7, "r²SCAN-D4": -8.3, "ωB97M(2)": -10.1, "CCSD(T)": -11.2}, "spread_across_methods_in_powers_of_ten": 2.9, "in_ωB97M-V": {"set_by": "the products' parting", "ΔH_kJ_per_mol": 360, "log10_of_the_prefactor_of_exp(−ΔH/RT)_per_s": 19.1}}}, "species": [{"species": "ScCl2(NEt2)", "name": "dichloro(diethylamido)scandium", "formula": "C4H10Cl2NSc", "spin": "singlet", "starts_relaxed": {"by the learned potential": 32, "by DFT, until clearly higher": 3}, "in_PBE0-D3(BJ)": {"bonds_to_the_centre": [{"ligand": "Cl", "count": 2, "distances_Å": {"Sc–Cl": 2.317}, "bond_order": 0.81, "relaxed_force_constant_N_per_m": 183, "ligand's_intrinsic_charge_e": -0.51}, {"ligand": "NEt2", "count": 1, "distances_Å": {"Sc–N": 1.947}, "bond_order": 0.94, "relaxed_force_constant_N_per_m": 287, "ligand's_intrinsic_charge_e": -0.27}], "angles_degrees": {"Cl–Sc–Cl": [124], "Cl–Sc–N": [117]}, "centre's_charge_e": {"intrinsic": 1.29, "Bader": 1.98}, "dipole_moment_D": 4.54, "highest_filled_level_eV": -6.6, "orbital_gap_eV": 4.84, "zero_point_energy_kJ_per_mol": 368.0, "entropy_at_298_K_J_per_mol_K": 454, "strongest_harmonic_infrared_bands_[cm⁻¹,km/mol]": [[453, 173], [560, 74], [1197, 78], [1245, 137], [2974, 170]], "atoms_Å": "Sc 0.000 0.000 0.000; Cl -0.443 0.008 -2.274; Cl 0.142 1.909 1.305; C -2.642 -1.651 1.308; C -1.348 -2.415 1.503; N -0.248 -1.688 0.937; C 1.046 -2.310 1.055; C 2.111 -1.424 0.410; H -2.592 -0.674 1.799; H -2.847 -1.502 0.244; H -3.490 -2.189 1.734; H -1.180 -2.591 2.576; H -1.431 -3.409 1.037; H 1.066 -3.294 0.563; H 1.318 -2.474 2.108; H 1.940 -1.289 -0.672; H 2.200 -0.446 0.916; H 3.104 -1.864 0.482"}}, {"species": "ScCl2", "name": "scandium dichloride", "formula": "Cl2Sc", "spin": "doublet", "⟨S²⟩_in_ωB97M-V": 0.751, "starts_relaxed": {"by the learned potential": 8, "by DFT, until clearly higher": 3}, "in_PBE0-D3(BJ)": {"bonds_to_the_centre": [{"ligand": "Cl", "count": 2, "distances_Å": {"Sc–Cl": 2.284}, "bond_order": 0.89, "relaxed_force_constant_N_per_m": 189, "ligand's_intrinsic_charge_e": -0.49}], "angles_degrees": {"Cl–Sc–Cl": [135]}, "centre's_charge_e": {"intrinsic": 0.98, "Bader": 1.46}, "centre's_intrinsic_spin_population": 1.03, "dipole_moment_D": 3.52, "highest_filled_level_eV": -5.46, "orbital_gap_eV": 2.85, "zero_point_energy_kJ_per_mol": 5.2, "entropy_at_298_K_J_per_mol_K": 300, "strongest_harmonic_infrared_bands_[cm⁻¹,km/mol]": [[350, 75], [462, 177]], "atoms_Å": "Sc 0.000 0.000 0.000; Cl 2.242 -0.283 -0.335; Cl -1.872 -0.150 -1.300"}}, {"species": "NEt2", "name": "diethylaminyl radical", "formula": "C4H10N", "smiles": "CC[N]CC", "spin": "doublet", "⟨S²⟩_in_ωB97M-V": 0.754}], "notes_on_the_results": {"doubts": ["ωB97M-V's reaction energy is 31 kJ/mol below CCSD(T)'s 405 (both electronic), so the main value is unsure."]}, "run_times": ["search over shapes, conformers and spins, with the learned potential OrbMol-v2, 3 runs (3 to 18 atoms): 13 to 132 s each on 4 vCPUs (AMD EPYC).", "PBE0-D3(BJ) relaxations and vibrations, in the DFT code (18 atoms): 417 s on 8 vCPUs (AMD EPYC).", "single points in four functionals, with PBE0's charges and bond orders, in the DFT code (18 atoms): 143 s on 8 vCPUs (AMD EPYC).", "PBE0-D3(BJ) relaxations and vibrations, in the DFT code, 2 runs (3 to 15 atoms): 48 to 293 s each on 4 vCPUs (AMD EPYC).", "single points in four functionals, with PBE0's charges and bond orders, in the DFT code, 2 runs (3 to 15 atoms): 64 to 111 s each on 4 vCPUs (AMD EPYC).", "CCSD(T) in a triple-zeta basis, and MP2 in a quadruple-zeta one, in the DFT code, 2 runs (15 to 18 atoms): 129 to 463 s each on 16 vCPUs (AMD EPYC).", "CCSD(T) in a triple-zeta basis, and MP2 in a quadruple-zeta one, in the DFT code (3 atoms): 61 s on 4 vCPUs (AMD EPYC).", "PBE0-D3(BJ) single points of the two unrelaxed fragments, in the DFT code (3 atoms): 11 s on 4 vCPUs (AMD EPYC)."]}